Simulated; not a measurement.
{"formula": "SnVF4", "space_group": "C2/c", "property": "Bader charges", "method": {"name": "r²SCAN+U (U = 1 eV on V), with Bader's analysis of the density", "program": "our DFT code", "known_error": "In our tests on over 100 crystals, our DFT code's and VASP's mean charges of an element differed by 0.01 e in the median, and by about 0.3 e at most, in perchlorates, where our DFT code's match a calculation with all the electrons."}, "notes": ["A Bader charge is not an oxidation state: in a salt it's usually smaller, and in an alloy it also counts how the atoms share the space.", "Our own script averages the atoms' charges, and gives any maximum of the density on a bond between two like atoms of a non-metal or metalloid to those atoms.", "The values leave out spin–orbit coupling.", "The remaining notes are on the crystal's structure and ground state.", "In our tests on five chlorides and bromides, the gap in r²SCAN with a U was up to 1.5 eV too narrow. We have tested no fluoride, whose gap may be several eV too narrow.", "r²SCAN+U can choose the wrong magnetic order, or give one to a crystal that really has none."], "structure": {"cell": {"a": 7.306, "b": 11.229, "c": 5.229, "beta": 125.08}, "sites": [["Sn", "4e", 0, 0.1496, 0.25], ["V", "4e", 0, 0.5784, 0.25], ["F", "8f", 0.1511, 0.2871, 0.6437], ["F", "8f", 0.1977, 0.451, 0.2267]], "relaxed_in": "r²SCAN+U (U = 1 eV on V)", "starting_structure": "a calculated one from the Alexandria database"}, "values": {"mean_charges_e": {"Sn": 1.66, "V": 1.62, "F": -0.82}, "mean_basin_volumes_Å3": {"Sn": 20.8, "V": 10.8, "F": 14.0}}, "ground_state": {"method": "r²SCAN+U", "program": "our DFT code", "energy_above_hull_meV_per_atom": 106, "magnetic_order": "antiferromagnetic"}, "run_times": {"this_property": ["Our DFT code, r²SCAN+U single point with Bader charges (12 atoms, 224 k-points, spin-polarised): 35 s on 16 vCPUs (AMD EPYC)."]}}